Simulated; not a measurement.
{"formula": "La2CoSn2", "space_group": "C2/m", "property": "Bader charges", "method": {"name": "r²SCAN, with Bader's analysis of the density", "program": "our DFT code", "known_error": "In our tests on over 100 crystals, our DFT code's and VASP's mean charges of an element differed by 0.01 e in the median, and by about 0.3 e at most, in perchlorates, where our DFT code's match a calculation with all the electrons."}, "notes": ["Sites are numbered by element in the order of the structure's list, and are given only where an element's atoms differ by 0.05 e or more.", "A Bader charge is not an oxidation state: in a salt it's usually smaller, and in an alloy it also counts how the atoms share the space.", "Our own script averages the atoms' charges, and gives any maximum of the density on a bond between two like atoms of a non-metal or metalloid to those atoms.", "Electrons between the atoms, as in an electride, count as an atom's unless the density has a maximum there.", "The values leave out spin–orbit coupling.", "The remaining notes are on the crystal's structure and ground state.", "r²SCAN puts the magnetic metals Cr, Fe and Co too low in energy beside many of their compounds, so one that has been made can seem unstable, most of all where that element is among its competing phases.", "r²SCAN can give a metal moments that are too large, or that the real one lacks, and can choose the wrong order."], "caution": "The crystal's structure or ground state is in some doubt; see the notes after the results.", "values": {"mean_charges_e": {"La": 1.36, "Co": -0.53, "Sn": -1.09}, "charges_of_unlike_sites_e": {"La1": 1.33, "La2": 1.39, "Sn1": -0.9, "Sn2": -1.29}, "mean_basin_volumes_Å3": {"La": 25.3, "Co": 21.0, "Sn": 33.0}}, "structure": {"cell": {"a": 11.62, "b": 4.672, "c": 11.804, "beta": 120.94}, "sites": [["La", "4i", 0.0843, 0, 0.3898], ["La", "4i", 0.3198, 0, 0.8418], ["Co", "4i", 0.4129, 0, 0.1759], ["Sn", "4i", 0.0849, 0, 0.9336], ["Sn", "4i", 0.3697, 0, 0.3761]], "relaxed_in": "r²SCAN", "starting_structure": "a guess, made by putting other elements into a known structure and scaling its cell"}, "ground_state": {"method": "r²SCAN", "program": "our DFT code", "energy_above_hull_meV_per_atom": 123, "magnetic_order": "antiferromagnetic"}, "notes_on_the_results": {"notes": ["The remaining notes are on the crystal's structure and ground state.", "The crystal's relaxation moved far from the starting structure."]}, "run_times": {"this_property": ["Our DFT code, r²SCAN single point with Bader charges (20 atoms, 242 k-points, spin-polarised): 2.3 min on 16 vCPUs (AMD EPYC)."]}}